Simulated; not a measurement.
{"formula": "SrPbSiS4", "space_group": "P2_1/m", "property": "effective masses", "method": {"name": "r²SCAN+rVV10 without spin–orbit coupling or phonons, as the bare bands' conductivity masses, averaged over each edge's carriers at 300 K", "program": "The DFT code and BoltzTraP2 26.3.1", "known_error": "Without spin–orbit coupling, masses in compounds of Tl, Pb, Bi, Po or At can be far off, and in our tests on two lead chalcogenides were about four times the measured ones or more."}, "notes": ["A carrier's mass is the harmonic mean over directions.", "The distance to the next band is the least at one k-point, among the states within 0.1 eV of the edge.", "Spin–orbit coupling on its heavy atoms can change the masses markedly.", "Coordinates of k are in the reciprocal axes of the conventional cell.", "The remaining notes are on the crystal's structure and ground state.", "The gap in r²SCAN+rVV10 is typically 20 to 30% too narrow, by our tests.", "With spin–orbit coupling a gap in r²SCAN+rVV10 is usually too narrow, so it needn't be nearer the real one than the gap without."], "structure": {"cell": {"a": 6.561, "b": 6.545, "c": 8.273, "beta": 108.36}, "sites": [["Sr", "2e", 0.2227, 0.25, 0.048], ["Pb", "2e", 0.2553, 0.25, 0.5662], ["Si", "2e", 0.7802, 0.25, 0.2084], ["S", "2e", 0.5834, 0.25, 0.3654], ["S", "2e", 0.6268, 0.25, 0.9424], ["S", "4f", 0.0012, 0.4994, 0.7289]], "relaxed_in": "r²SCAN+rVV10", "starting_structure": "a calculated one from the Alexandria database"}, "values": {"electron_mass_mₑ": 0.9, "electron_masses_by_direction_mₑ": {"along b": 0.51, "at 7° from [101]": 1.1, "at 20° from a": 2.2}, "electron_density_of_states_mass_mₑ": 1.9, "effective_density_of_conduction_states_at_300_K_per_cm3": 6.8e+19, "conduction_bottom_at": "zone-boundary point k = (0.5, 0, −0.5)", "distance_to_the_next_conduction_band_eV": 0.06, "hole_mass_mₑ": 1.5, "hole_masses_by_direction_mₑ": {"along b": 0.85, "at 6° from [101]": 1.5, "at 20° from [10−1]": 7.0}, "hole_density_of_states_mass_mₑ": 2.1, "effective_density_of_valence_states_at_300_K_per_cm3": 7.6e+19, "valence_top_at": "Γ", "distance_to_the_next_valence_band_eV": 0.03}, "ground_state": {"method": "r²SCAN+rVV10", "program": "dft", "energy_above_hull_meV_per_atom": 14, "magnetic_order": "none"}, "run_times": {"this_property": ["r²SCAN+rVV10 single point with band energies, 6 runs (14 atoms, 30 k-points): from 8 s (bands at 53 k-points) to 23 s (bands at 320 k-points) on 16 vCPUs (Intel Xeon), summing to 96 s.", "BoltzTraP2, band interpolation and Boltzmann transport (14 atoms, 7 bands, 672 irreducible k-points): 20 s on 4 vCPUs (AMD EPYC).", "Together these used 27 vCPU-minutes."]}}